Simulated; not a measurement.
{"formula": "ZrTiCSb", "space_group": "P-6m2", "property": "orbital make-up of the electronic states", "method": {"name": "r²SCAN, with Löwdin's projections of the states", "program": "our DFT code", "known_error": "In our tests on 61 crystals, our DFT code and VASP agreed within 0.05 eV on a centre and 1 point on a share nine times in ten, but another choice of orbitals often changes a share by 10 to 60% of itself, and typically moves a centre by 0.1 eV, or by 0.3 for an early metal's d and 0.7 for a metal's p."}, "notes": ["Our DFT code projects the states on free atoms' orbitals, made orthogonal by Löwdin's method, and our own script averages over energy, so counts and shares are approximate.", "A shell's centre is the mean energy of the middle 80% of its filled states, over all its element's atoms, and its marks are the means around their 10% and 90% points. Its count includes its share of the bonds, so a formally empty shell has one too.", "Energies are from the Fermi level, and states are counted down to −17 eV. A shell may have gaps between its marks, so its centre is a mean and needn't be a level. Weight in a distant band can pull a mark far out, and the centre too.", "Densities of states are of both spins, and are converged to about 5%, except beside narrow peaks and in dips. Those at the Fermi level are averaged over about 0.1 eV, so beside a steep edge they take in its tail.", "The rest of the states lies in shells that aren't named, such as most elements' outer s, or in no orbital, as between the atoms. Most metals' empty p shells aren't projected on, so their neighbours' counts and shares take in part of that weight.", "These states are calculated without spin–orbit coupling, which would split Sb 5p."], "structure": {"cell": {"a": 3.351, "c": 13.539}, "sites": [["Zr", "2g", 0, 0, 0.3278], ["Ti", "2h", "1/3", "2/3", 0.1571], ["C", "2i", "2/3", "1/3", 0.2344], ["Sb", "1a", 0, 0, 0], ["Sb", "1d", "1/3", "2/3", 0.5]], "relaxed_in": "r²SCAN", "starting_structure": "a calculated one from the Open Quantum Materials Database"}, "values": {"filled_shells": {"Zr 4d": {"electrons_per_atom": 3.1, "centre_eV": null, "lower_mark_eV": null, "upper_mark_eV": -0.5}, "Ti 3d": {"electrons_per_atom": 2.8, "centre_eV": -2.45, "lower_mark_eV": null, "upper_mark_eV": -0.3}, "C 2p": {"electrons_per_atom": 3.3, "centre_eV": -3.42, "lower_mark_eV": -4.8, "upper_mark_eV": -2.5}, "Sb 5s": {"electrons_per_atom": 1.6, "centre_eV": -9.95, "lower_mark_eV": -12.0, "upper_mark_eV": -5.9}, "Sb 5p": {"electrons_per_atom": 3.5, "centre_eV": -3.56, "lower_mark_eV": null, "upper_mark_eV": -1.0}}, "states_at_the_fermi_level_per_eV_per_atom": 0.57, "mean_states_per_eV_per_atom_in_ranges_from_the_fermi_level": {"−1.5 to 0 eV": 0.39, "−0.3 to 0 eV": 0.58, "0 to 0.3 eV": 0.51, "0 to 1.5 eV": 0.58}, "shares_at_the_fermi_level_percent": {"Ti 3d": 43, "Zr 4d": 25, "Sb 5p": 24, "C 2p": 4, "Sb 5s": 1, "the rest": 3}, "states_at_the_fermi_level_per_eV_per_atom_of_its_element": {"Zr 4d": 0.58, "Ti 3d": 0.97, "C 2p": 0.089, "Sb 5s": 0.024, "Sb 5p": 0.54}}, "ground_state": {"method": "r²SCAN", "program": "our DFT code", "energy_above_hull_meV_per_atom": 85, "magnetic_order": "none"}, "notes_on_the_results": {"notes": ["Part of Zr 4d lies far down, among the s bands, which pull its lower mark down to −8.2 eV, and can pull its centre too, which comes out at −2.97 eV, so neither is given as a value.", "Part of Ti 3d lies far down, among the s bands, which pull its lower mark down to −6.5 eV, so that isn't given as a value.", "Part of Sb 5p lies far down, among the s bands, which pull its lower mark down to −6.6 eV, so that isn't given as a value.", "Within 1.5 eV of the Fermi level the density of states, per eV and atom and averaged over about 0.1 eV, is highest (0.79) at +1.20 eV. Within 1.5 eV of the Fermi level it is lowest (0.25) at −1.15 eV."]}, "run_times": {"this_property": ["Our DFT code, r²SCAN single point with density of states (8 atoms, 432 k-points, 2,645-point k-mesh for the density of states): 77 s on 4 vCPUs (Intel Xeon)."]}}